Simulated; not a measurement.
{"material": "amorphous B₅₇N₁₉H₁₄Si₁₀ at 2.378 g/cm³", "family": "covalent amorphous films", "design": {"base": "B", "second": "Si", "second_percent": 10, "third": "H", "third_percent": 14, "fourth": "N", "fourth_percent": 19, "packing": 91}, "nominal_atomic_percent": {"B": 57.0, "H": 14.0, "N": 19.0, "Si": 10.0}, "method": "One cell of this glass, which learned potentials quenched from the melt and DFT then relaxed. One cell's values scatter about the glass's. Springs hindered gas molecules from forming while it was hot, and where there is Si they also hinder any O from bonding to C or H. The density is an input. So fast a quench leaves far more dangling bonds than a real film has, and the composition may really crystallise or unmix. VASP then calculated the cells in r²SCAN+rVV10 at one k-point, without spin. A cell counts as relaxed if no force is over 0.15 eV/Å. A learned potential proposes how the ions follow a strain or a field, and directions in which it slides are pinned. That can leave one cell's modulus a fifth too high. The moduli are Voigt's averages, an upper bound. Neighbours are counted within 0.4 Å of the sum of their covalent radii but not across four-membered rings, and their means are over the atoms other than hydrogen. The mean bond length averages each kind of bond's median, and leaves out bonds to hydrogen. The formation energy is from the elements' crystals and molecules, whose runs had their own cutoff and k-meshes, with no correction. The electrons' responses are plain r²SCAN's. The spectrum is of independent electrons on a finer mesh, with the empty bands raised by HSE06's shift. The index is at 633 nm, from ε∞ in a finite field, with that spectrum's dispersion. A defect's absorption can pull a cell's index below √ε∞.", "check_against_measurements": {"summary": "Against measurements on deposited films, at their measured densities, this method's mean error, and its root-mean-square error in a change, were: Young's modulus 15% high and 31% (9 cases, and 4 with no value); index 31% high and 76% (10 cases, and 7 with no value); dielectric constant κ 4% low and 23% (13 cases, and 1 with no value). Over amorphous materials of all sorts, they were 1% high and 2% for 50 bond lengths, and 1% high and 13% for 53 coordination numbers. The index did no better than predicting no change. No formation energy or thermal conductivity was compared.", "properties": {"Young's modulus": {"bar": "missed, with an error in a change of 31%, against a bar of 22% and 143% for predicting no change", "least_change_taken_as_resolved": "37%"}, "dielectric constant κ": {"bar": "missed, with an error in a change of 23%, against a bar of 15% and 40% for predicting no change", "least_change_taken_as_resolved": "27%"}, "mean bond length": {"bar": "missed, with an error in a change of 2.7% among films, against a bar of 2% and 22% for predicting no change", "least_change_taken_as_resolved": "4%"}, "mean coordination number": {"bar": "missed, with an error in a change of 13% (15% among films), against a bar of 10% and 69% for predicting no change", "least_change_taken_as_resolved": "17%"}}, "failed": {"refractive index": "an error in a change of 76%, against a bar of 3.5% and 18% for predicting no change"}}, "atoms_in_the_cell": {"B": 63, "H": 16, "N": 21, "Si": 11}, "density_g_per_cm3": 2.378, "youngs_modulus_gpa": 256.66, "mean_coordination": 4.705, "mean_bond_length_angstrom": 1.745, "formation_energy_ev_per_atom": -0.255, "pressure_gpa": 3.414, "bulk_modulus_gpa": 153.606, "shear_modulus_gpa": 105.058, "failures": [], "structure_from_the_learned_potential": {"cubic_cell_side_angstrom": 9.683, "positions_angstrom": {"B": [[7.558, 7.759, 6.689], [0.627, 3.114, 7.896], [2.985, 4.129, 2.682], [3.455, 6.414, 8.122], [2.295, 8.087, 4.856], [0.607, 5.463, 3.383], [1.625, 6.904, 8.971], [4.993, 5.692, 3.876], [8.864, 6.477, 0.83], [5.084, 1.816, 5.865], [7.654, 5.329, 1.051], [8.554, 3.737, 0.757], [2.093, 6.523, 0.971], [3.745, 9.644, 1.937], [6.701, 6.498, 7.532], [7.61, 3.78, 2.173], [8.142, 0.715, 2.987], [6.314, 0.417, 7.414], [8.903, 6.915, 5.879], [2.045, 6.932, 7.261], [0.646, 5.735, 0.254], [6.057, 5.287, 6.366], [0.571, 9.02, 0.889], [2.165, 8.51, 3.269], [8.491, 6.448, 7.504], [1.338, 5.615, 6.382], [7.493, 8.708, 9.181], [0.591, 6.372, 1.906], [7.534, 4.956, 7.31], [1.806, 4.36, 3.9], [1.397, 7.87, 1.97], [2.338, 4.468, 5.609], [3.423, 5.035, 4.239], [1.831, 8.654, 6.77], [7.097, 2.683, 0.811], [0.165, 1.238, 4.684], [7.649, 8.228, 3.332], [2.122, 8.246, 0.444], [5.557, 3.552, 0.429], [9.335, 7.804, 1.807], [8.894, 8.154, 0.183], [6.112, 7.047, 5.937], [6.458, 5.803, 4.748], [7.431, 4.418, 5.668], [5.966, 3.149, 2.071], [5.759, 6.718, 8.956], [0.684, 8.36, 8.923], [7.407, 1.076, 5.229], [1.369, 3.138, 5.23], [5.997, 5.438, 0.33], [9.457, 6.812, 8.873], [1.366, 4.661, 1.948], [0.744, 4.039, 6.524], [4.914, 7.525, 4.874], [0.495, 4.042, 0.52], [7.521, 7.319, 4.816], [0.729, 1.473, 2.264], [1.91, 5.957, 4.64], [1.197, 7.115, 5.753], [3.02, 5.119, 1.319], [9.001, 5.181, 6.344], [3.582, 6.791, 4.111], [4.622, 1.949, 8.226]], "H": [[2.409, 0.996, 8.679], [7.912, 0.567, 1.838], [8.27, 3.549, 3.142], [3.21, 6.811, 6.796], [3.298, 2.986, 2.607], [0.109, 7.756, 5.505], [3.397, 7.089, 2.947], [7.374, 3.289, 5.359], [5.15, 7.362, 2.065], [1.439, 2.396, 2.399], [4.122, 2.066, 0.554], [8.838, 7.824, 2.953], [7.177, 1.539, 0.5], [7.282, 5.115, 2.28], [8.271, 9.175, 3.713], [5.163, 8.539, 4.286]], "N": [[7.094, 1.238, 3.882], [4.5, 2.585, 6.963], [5.161, 0.227, 2.17], [9.528, 1.101, 3.322], [2.711, 9.205, 5.76], [1.467, 3.265, 9.211], [5.159, 0.59, 8.305], [0.739, 9.141, 7.63], [3.37, 9.103, 0.635], [1.515, 1.748, 5.021], [0.694, 0.797, 1.018], [6.331, 1.128, 6.204], [9.632, 1.871, 8.116], [8.797, 0.886, 5.638], [3.646, 4.955, 8.099], [4.455, 1.701, 4.584], [4.444, 7.324, 8.587], [2.835, 0.105, 3.069], [6.266, 8.418, 0.156], [7.541, 9.246, 7.722], [4.316, 2.734, 9.488]], "Si": [[3.063, 4.067, 9.402], [4.245, 4.309, 6.63], [1.195, 1.539, 9.285], [4.671, 8.878, 9.221], [5.569, 1.58, 3.179], [9.115, 0.495, 7.255], [2.944, 0.849, 4.633], [6.132, 8.445, 1.983], [7.23, 4.178, 9.071], [4.991, 4.962, 1.978], [8.509, 5.535, 4.35]]}}, "structure_relaxed_by_dft": {"cubic_cell_side_angstrom": 9.683, "positions_angstrom": {"B": [[7.567, 7.785, 6.697], [0.598, 3.132, 7.95], [2.974, 4.131, 2.669], [3.429, 6.435, 8.141], [2.333, 8.052, 4.84], [0.631, 5.361, 3.364], [1.641, 6.887, 8.982], [5.003, 5.585, 3.862], [8.854, 6.467, 0.806], [5.108, 1.83, 5.879], [7.678, 5.3, 1.011], [8.563, 3.747, 0.745], [2.092, 6.515, 0.969], [3.742, 9.646, 1.947], [6.707, 6.523, 7.51], [7.626, 3.682, 2.181], [8.154, 0.669, 2.988], [6.316, 0.415, 7.396], [8.917, 6.932, 5.865], [1.992, 6.901, 7.278], [0.649, 5.712, 0.22], [6.077, 5.293, 6.374], [0.566, 9.01, 0.901], [2.146, 8.517, 3.269], [8.499, 6.458, 7.501], [1.295, 5.637, 6.384], [7.495, 8.665, 9.151], [0.568, 6.345, 1.882], [7.549, 4.964, 7.315], [1.883, 4.408, 3.973], [1.381, 7.852, 1.98], [2.34, 4.462, 5.641], [3.477, 5.035, 4.338], [1.812, 8.655, 6.752], [7.151, 2.67, 0.801], [0.163, 1.229, 4.671], [7.664, 8.252, 3.293], [2.123, 8.24, 0.458], [5.558, 3.526, 0.472], [9.307, 7.796, 1.798], [8.888, 8.142, 0.157], [6.118, 7.067, 5.899], [6.473, 5.75, 4.729], [7.439, 4.426, 5.668], [5.98, 3.135, 2.079], [5.78, 6.741, 8.912], [0.698, 8.352, 8.922], [7.422, 1.062, 5.23], [1.331, 3.136, 5.313], [6.017, 5.526, 0.388], [9.468, 6.812, 8.856], [1.345, 4.728, 1.77], [0.712, 4.04, 6.558], [4.841, 7.642, 4.954], [0.512, 4.02, 0.465], [7.517, 7.322, 4.773], [0.737, 1.48, 2.254], [1.981, 5.99, 4.695], [1.164, 7.15, 5.739], [3.006, 5.105, 1.311], [9.007, 5.197, 6.326], [3.605, 6.809, 4.14], [4.636, 1.946, 8.227]], "H": [[2.435, 0.976, 8.602], [7.928, 0.545, 1.835], [8.309, 3.516, 3.146], [3.16, 6.813, 6.833], [3.263, 2.977, 2.599], [0.127, 7.83, 5.45], [3.395, 7.118, 2.98], [7.397, 3.297, 5.33], [5.141, 7.417, 2.133], [1.429, 2.415, 2.392], [4.094, 2.04, 0.556], [8.78, 7.672, 2.931], [7.205, 1.523, 0.503], [7.077, 4.931, 2.146], [8.349, 9.146, 3.716], [5.056, 8.691, 4.412]], "N": [[7.098, 1.19, 3.882], [4.517, 2.602, 6.976], [5.155, 0.26, 2.162], [9.533, 1.093, 3.309], [2.725, 9.21, 5.781], [1.514, 3.207, 9.21], [5.167, 0.587, 8.292], [0.729, 9.137, 7.622], [3.375, 9.091, 0.642], [1.506, 1.774, 5.001], [0.716, 0.791, 1.011], [6.364, 1.171, 6.218], [9.602, 1.869, 8.145], [8.815, 0.85, 5.63], [3.647, 4.968, 8.112], [4.467, 1.703, 4.606], [4.432, 7.344, 8.552], [2.837, 0.109, 3.072], [6.269, 8.425, 0.174], [7.531, 9.202, 7.675], [4.335, 2.722, 9.511]], "Si": [[3.071, 4.043, 9.396], [4.282, 4.327, 6.643], [1.221, 1.479, 9.251], [4.673, 8.88, 9.222], [5.574, 1.573, 3.206], [9.114, 0.499, 7.259], [2.947, 0.849, 4.635], [6.122, 8.482, 1.979], [7.193, 4.2, 9.074], [4.911, 5.031, 1.939], [8.525, 5.538, 4.344]]}}, "run_times": ["melt and quenches on learned NEPs in LAMMPS, and an anneal on PET-MAD-S 1.6, 6 runs (109 to 111 atoms): 4,465 to 6,842 s each on 4 vCPUs (AMD EPYC, Intel Xeon).", "r²SCAN+rVV10 relaxation in VASP, 6 runs (109 to 111 atoms): 336 to 1,196 s each on 16 vCPUs (AMD EPYC).", "r²SCAN response to a field in VASP, 4 runs (109 to 111 atoms): 1,024 to 1,677 s each on 16 vCPUs (AMD EPYC).", "r²SCAN+rVV10 force constants in VASP, 3 runs (109 to 111 atoms): 545 to 645 s each on 16 vCPUs (AMD EPYC).", "r²SCAN+rVV10 elastic constants in VASP, 6 runs (109 to 111 atoms): 457 to 1,169 s each on 16 vCPUs (AMD EPYC, Intel Xeon).", "HSE06 levels in VASP, 4 runs (109 to 111 atoms): 38 to 65 s each on 16 vCPUs (AMD EPYC, Intel Xeon).", "r²SCAN optical spectrum in VASP, 4 runs (109 to 111 atoms): 155 to 339 s each on 16 vCPUs (AMD EPYC, Intel Xeon).", "r²SCAN+rVV10 force constants in VASP, with no result: 330 s on 16 vCPUs (AMD EPYC)."]}